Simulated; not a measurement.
{"formula": "VMoN2", "space_group": "P6_3/mmc", "property": "phonon-limited electrical resistivity", "method": {"name": "An attempt at harmonic phonons and their coupling to each spin's electrons by linear response in PBEsol, without spin–orbit coupling", "program": "dft", "known_error": "It leaves out magnons and disorder of the spins, and in our tests it gave 0.24 to 0.79 times the measured resistivities of seven magnets that are ordered at 300 K, and Fe's current a polarisation of 21%, against 77% measured in a film (arXiv:2412.20531)."}, "notes": ["It's in PBEsol since we don't run r²SCAN's linear response on magnets.", "The remaining notes are on the crystal's structure and ground state.", "r²SCAN can give a metal moments that are too large, or that the real one lacks, and can choose the wrong order."], "caution": "The crystal's structure or ground state is in some doubt; see the notes after the results.", "structure": {"cell": {"a": 2.845, "c": 10.847}, "sites": [["V", "2a", 0, 0, 0], ["Mo", "2b", 0, 0, 0.25], ["N", "4f", "1/3", "2/3", 0.1238]], "relaxed_in": "r²SCAN", "starting_structure": "a guess, made by putting other elements into another crystal's structure, and relaxing or resizing it with learned potentials"}, "values": {"resistivity_300K_microohm_cm": null}, "ground_state": {"method": "r²SCAN", "program": "dft", "energy_above_hull_meV_per_atom": 38, "magnetic_order": "antiferromagnetic"}, "notes_on_the_results": {"notes": ["No value is given. PBEsol loses its moments, so the response would be of another state than the ground state's. Either state may be the real one.", "The remaining notes are on the crystal's structure and ground state.", "In its magnetic order, a distortion shifts atoms by up to 0.01 Å, which is averaged out in the structure that is given."]}, "run_times": {"this_property": ["PBEsol single point, 2 runs (16 atoms): 11 s (600 k-points) and 14 s (64 k-points, spin-polarised) on 4 vCPUs.", "PBEsol single point (16 atoms, 600 k-points, spin-polarised): 12 s on 16 vCPUs (Intel Xeon).", "PBEsol relaxation (16 atoms, 264 k-points, 6 steps): 10 s on 16 vCPUs (Intel Xeon).", "Together these used 7.5 vCPU-minutes."]}}